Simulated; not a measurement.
{"formula": "Ba4SrTe5", "space_group": "I4/mmm", "property": "relaxed structure and formation energy", "method": {"name": "r²SCAN+rVV10", "program": "dft"}, "notes": ["A learned potential took the relaxation's first steps, and DFT finished it. No distortion of lower symmetry was looked for, except any that an order of spins or orbitals brings, so the crystal may be unstable against one.", "The values with spin–orbit coupling rest on a further run, with no atom moved. All the others leave it out.", "The hull is built from a list of measured and predicted phases of these elements, in the same method. Most of those were relaxed by a learned potential and then loosely by DFT, which in a few left the potential's cell as it was.", "A label such as Ba1 counts that element's sites, in the structure's order.", "The formation energy is relative to bcc Ba, fcc Sr (ferromagnetic in r²SCAN+rVV10, unlike the real metal; the moments lower that metal by about 8 meV per Sr atom) and trigonal Te.", "The gap in r²SCAN+rVV10 is typically 20 to 30% too narrow, by our tests.", "With spin–orbit coupling a gap in r²SCAN+rVV10 is usually too narrow, so it needn't be nearer the real one than the gap without."], "structure": {"cell": {"a": 4.92, "c": 34.728}, "sites": [["Ba", "4e", 0, 0, 0.199], ["Ba", "4e", 0, 0, 0.4013], ["Sr", "2a", 0, 0, 0], ["Te", "2b", 0, 0, 0.5], ["Te", "4e", 0, 0, 0.0973], ["Te", "4e", 0, 0, 0.3001]], "relaxed_in": "r²SCAN+rVV10", "before_relaxation": {"source": "a calculated one from the Alexandria database", "space_group": "I4/mmm", "cell": {"a": 4.968, "c": 35.066}, "sites": [["Ba", "4e", 0, 0, 0.199], ["Ba", "4e", 0, 0, 0.4014], ["Sr", "2a", 0, 0, 0], ["Te", "2b", 0, 0, 0.5], ["Te", "4e", 0, 0, 0.0971], ["Te", "4e", 0, 0, 0.3002]]}}, "values": {"formation_energy_eV_per_atom": -2.088, "energy_above_hull_meV_per_atom": 11, "cohesive_energy_eV_per_atom": 4.42, "band_gap_eV": 1.9, "gap_is_direct": false, "least_direct_gap_eV": 1.94, "density_g_per_cm3": 5.04, "volume_Å3_per_atom": 42.03, "magnetic_order": "none", "formation_energy_with_spin_orbit_eV_per_atom": -2.081, "band_gap_with_spin_orbit_eV": 1.64, "least_direct_gap_with_spin_orbit_eV": 1.68, "dimensions_of_bonding": 3, "is_polar": false, "nearest_neighbours_Å": {"Sr–Te": 3.38, "Ba–Te": 3.43}, "neighbours": {"Ba1": "6 Te (4 at 3.48, 1 at 3.51 and 1 at 3.53 Å) [BaTe₆ octahedron]", "Ba2": "6 Te (1 at 3.43, 4 at 3.48 and 1 at 3.51 Å) [BaTe₆ octahedron]", "Sr": "6 Te (2 at 3.38 and 4 at 3.48 Å) [SrTe₆ octahedron]", "Te1": "2 Ba at 3.43 Å and 4 Sr at 3.48 Å", "Te2": "1 Sr at 3.38 Å and 5 Ba (4 at 3.48 and 1 at 3.53 Å)", "Te3": "6 Ba (4 at 3.48 and 2 at 3.51 Å)"}, "lowest_mixture_of_other_formulas": [{"formula": "BaTe", "space_group": "Fm-3m", "share_of_atoms": 0.8, "formation_energy_eV_per_atom": -2.114, "structure_is_from": "the Materials Project"}, {"formula": "SrTe", "space_group": "Fm-3m", "share_of_atoms": 0.2, "formation_energy_eV_per_atom": -2.04, "structure_is_from": "the Materials Project"}], "energy_above_that_mixture_meV_per_atom": 11}, "notes_on_the_results": {"notes": ["Through its 6 Te, Ba1 shares edges with 12 Ba, and corners with 5 Ba (Ba–Te–Ba 179 to 180°) and 1 Sr. Through its 6 Te, Ba2 shares edges with 8 Ba and 4 Sr, and corners with 6 Ba (Ba–Te–Ba 178 to 180°). Through its 6 Te, Sr shares edges with 8 Ba and 4 Sr, and corners with 2 Ba and 4 Sr (Sr–Te–Sr 180°).", "Another structure of this formula, one built by analogy with a form of Ba₄CaTe₅, in space group R-3m, lies 6 meV per atom below the crystal. That structure has a formation energy of −2.094 eV per atom and 41.8 Å³ per atom, and is listed with 10 atoms in its primitive cell. On its own mesh of k-points, that structure's gap is 2.0 eV in r²SCAN+rVV10.", "The relaxed crystal is itself among the listed phases, one from Alexandria.", "No moments survive from a start with parallel spins.", "The band gap is indirect, from Γ to the zone-boundary point k = (0, 0, 1). At their nearest, the two edges' k-points lie 0.18 Å⁻¹ apart. The least direct gap lies at a point near k = (0, 0, 0.33). Here k is in the reciprocal axes of the conventional cell."], "on_the_method": {"known_error": "On compounds with a large volume per atom in our tests, it missed measured formation enthalpies by 0.06 eV per atom and volumes by 1.7% on average. Its competing phases and elements may have used any of our builds. Put on one zero, their energies agreed within 0.13 meV per atom in nine of ten, but about one magnetic run in fifty ended in another state."}}, "run_times": {"relaxation_and_ground_state": ["The learned potential PET-MAD, first guess at the structure, which DFT may not use (10 atoms): 10 s on 4 vCPUs (AMD EPYC).", "r²SCAN+rVV10 single point, 2 runs (10 atoms, 25 k-points): 10 s and 13 s (spin-polarised) on 4 vCPUs (AMD EPYC).", "r²SCAN+rVV10 relaxation (10 atoms, 25 k-points, 5 steps): 15 s on 4 vCPUs (AMD EPYC).", "r²SCAN+rVV10 relaxation (10 atoms, 128 k-points, 2 steps): 8 s on 16 vCPUs (AMD EPYC).", "r²SCAN+rVV10 single point with band energies, 6 runs (10 atoms, 25 k-points): from 9 s (bands at 3 k-points) to 22 s (bands at 31 k-points) on 4 vCPUs (AMD EPYC), summing to 75 s.", "r²SCAN+rVV10+SOC single point with band energies, 2 runs (10 atoms, 25 k-points): 10 s (bands at 9 k-points) and 14 s (with a search for the band edges over many further k-points) on 16 vCPUs (AMD EPYC).", "Together these used 17 vCPU-minutes."]}}